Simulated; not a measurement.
{"material": "amorphous Hf₀.₇Dy₀.₃O₁.₈₅ on 4H-SiC", "family": "amorphous insulators on GaN and silicon carbide", "design": {"channel": "4H-SiC", "host": "Hf", "guest": "Dy", "share": 0.3, "nitrogen": 0}, "what": "one cell of amorphous Hf₀.₇Dy₀.₃O₁.₈₅", "formula": "Dy10Hf24O63", "method": "Quenched from the melt with the learned potential PET-MAD, which also gave the vibrations, and relaxed with its cell in r²SCAN (our DFT code). The gap with vibrations is from one snapshot, so its difference from the gap at rest is noisy. A gap is at Γ. It passes over one filled level for every 20 anions, and up to as many empty ones that are spread over fewer than ten atoms. The optical permittivity is from r²SCAN in VASP.", "check_against_measurements": {"summary": "Barriers for holes were compared with 18 photoemission values from three groups, mostly of simple oxides on GaN. A change of insulator within one group's values was 0.63 eV off, against 1.03 eV for predicting no change, but among the metal oxides alone it was hardly better than predicting no change. Barriers for electrons failed the same check (1.6 eV off, no better than no change), and oxynitrides, the interface's own dipole and the other properties are unchecked.", "properties": {"barrier for holes": {"bar": "missed, with an error in a change of 0.63 eV, where 0.5 was allowed and predicting no change gives 1.03", "least_change_taken_as_resolved": "0.65 eV"}}, "failed": {"barrier for electrons": "an error in a change of 1.63 eV, against a bar of 0.50 and 1.60 for predicting no change"}}, "known_limit": "Against 12 measured cases on GaN and SiC, ten of this method's conduction edges were within about 0.8 eV, as often high as low. MgO's was about 3 eV too low, and that of an oxide of Al and Ti 1.5 eV too high. So a change in the barrier for electrons between insulators was no better than predicting none. Where our DFT code holds a lanthanide's 4f shell in the core, it uses pslibrary's PAW files with an added f projector. That projector was set by agreement with VASP, so a repeat in VASP isn't wholly independent.", "caveats": ["The learned potential treated Dy as Y. DFT has Dy with its 4f shell in the core, so the edges leave out any 4f levels.", "By our own rule, a cell is partly crystallised if its cations' strongest Bragg peak is over half a perfect crystal's. Glassy ones have 0.15 to 0.4 of it, and some lie between.", "The hybrid's gaps of these glasses can miss those of real films by about 2 eV either way. Silica's is 9.9 eV against a measured 8.9 (Afanas'ev and Stesmans, 2000), and MgO's barriers on GaN are 2.3 eV for holes and 0.1 for electrons, against a measured 1.2 and 2.8 (Supardan and colleagues, 2019)."], "quench_ps": 13.8, "partly_crystallised": false, "density_g_cm3": 8.978, "optical_permittivity_zz": 4.079, "gap_ev": {"r2scan": 4.602, "hse06": 5.669, "dielectric_dependent_pbe0": 6.372, "dielectric_dependent_pbe0_with_vibrations": 5.935}, "cations": {"Dy": {"anions_around": 7.3, "median_bond_angstrom": 2.352}, "Hf": {"anions_around": 6.0, "median_bond_angstrom": 2.078}}, "largest_force_left_ev_angstrom": 0.043, "structure_from_learned_potential": {"lattice_angstrom": [[10.901, 0.0, 0.0], [0.0, 10.901, 0.0], [0.0, 0.0, 10.901]], "sites_fractional": [["Dy", 0.8602, 0.7015, 0.2578], ["O", 0.3527, 0.4706, 0.7337], ["O", 0.5893, 0.1281, 0.6157], ["O", 0.0688, 0.1335, 0.7728], ["Hf", 0.062, 0.9341, 0.3853], ["Hf", 0.6235, 0.6866, 0.9835], ["Hf", 0.2693, 0.3632, 0.4289], ["Hf", 0.067, 0.4757, 0.2433], ["O", 0.3909, 0.3116, 0.5684], ["O", 0.7084, 0.5172, 0.5906], ["O", 0.9387, 0.8292, 0.4709], ["Hf", 0.5721, 0.1777, 0.1577], ["O", 0.9655, 0.327, 0.1972], ["O", 0.6528, 0.676, 0.1615], ["O", 0.1241, 0.3762, 0.8284], ["Hf", 0.5159, 0.4553, 0.8242], ["Hf", 0.3463, 0.9929, 0.3337], ["O", 0.7111, 0.7532, 0.415], ["Dy", 0.5541, 0.5068, 0.2825], ["O", 0.1451, 0.2382, 0.0289], ["O", 0.8866, 0.2729, 0.7335], ["O", 0.0348, 0.8237, 0.2408], ["O", 0.3922, 0.5901, 0.2139], ["O", 0.2497, 0.7938, 0.1424], ["Hf", 0.8858, 0.8053, 0.8203], ["Dy", 0.7922, 0.3831, 0.1029], ["O", 0.908, 0.4109, 0.9308], ["O", 0.7088, 0.0014, 0.3882], ["Hf", 0.8032, 0.1581, 0.3801], ["Dy", 0.0129, 0.6603, 0.5848], ["Dy", 0.0497, 0.5685, 0.9491], ["O", 0.0031, 0.7899, 0.9731], ["O", 0.1858, 0.5037, 0.1001], ["O", 0.6822, 0.2947, 0.4419], ["Dy", 0.3193, 0.6733, 0.7295], ["Dy", 0.3288, 0.357, 0.0735], ["O", 0.9478, 0.5666, 0.1317], ["Hf", 0.1634, 0.9731, 0.7288], ["O", 0.9925, 0.0464, 0.0689], ["O", 0.1889, 0.0298, 0.2358], ["Hf", 0.8082, 0.9976, 0.0275], ["O", 0.9211, 0.287, 0.4579], ["O", 0.7448, 0.8113, 0.9476], ["O", 0.0987, 0.0351, 0.5583], ["O", 0.3982, 0.1586, 0.0867], ["Hf", 0.8245, 0.4442, 0.4602], ["Hf", 0.8192, 0.4563, 0.7636], ["O", 0.687, 0.5338, 0.9007], ["O", 0.5814, 0.8674, 0.5938], ["O", 0.8178, 0.1897, 0.9691], ["O", 0.2069, 0.6571, 0.5709], ["O", 0.3077, 0.1178, 0.7356], ["Hf", 0.1116, 0.8903, 0.0771], ["O", 0.1888, 0.2959, 0.2782], ["Hf", 0.0737, 0.1734, 0.1887], ["Hf", 0.7723, 0.8982, 0.5297], ["O", 0.4631, 0.7667, 0.9809], ["O", 0.2234, 0.6576, 0.9002], ["O", 0.9719, 0.0889, 0.3303], ["O", 0.1546, 0.2983, 0.5676], ["O", 0.5816, 0.3586, 0.1232], ["O", 0.6545, 0.3421, 0.7754], ["O", 0.7857, 0.7667, 0.6628], ["O", 0.6291, 0.0217, 0.0819], ["O", 0.4861, 0.6147, 0.46], ["Hf", 0.4624, 0.9939, 0.6565], ["O", 0.4331, 0.3433, 0.3385], ["Dy", 0.7227, 0.1504, 0.7681], ["Dy", 0.6276, 0.8774, 0.2484], ["O", 0.2196, 0.9763, 0.9264], ["Hf", 0.3327, 0.6617, 0.0527], ["O", 0.8431, 0.0752, 0.5724], ["Hf", 0.0009, 0.2466, 0.9036], ["O", 0.9219, 0.619, 0.7989], ["O", 0.4427, 0.5134, 0.9811], ["O", 0.4407, 0.8474, 0.3067], ["Hf", 0.0002, 0.1895, 0.6002], ["O", 0.7523, 0.1996, 0.2112], ["O", 0.3864, 0.2862, 0.8828], ["Hf", 0.5141, 0.2173, 0.4731], ["O", 0.9622, 0.5645, 0.3871], ["O", 0.9315, 0.4788, 0.6132], ["O", 0.8374, 0.9883, 0.8377], ["O", 0.2314, 0.8754, 0.4201], ["O", 0.3213, 0.8774, 0.697], ["O", 0.5196, 0.0361, 0.8328], ["Dy", 0.3139, 0.6924, 0.38], ["O", 0.756, 0.4882, 0.2912], ["O", 0.2042, 0.5182, 0.3694], ["Hf", 0.2645, 0.3113, 0.7283], ["O", 0.044, 0.8345, 0.7203], ["O", 0.8109, 0.8845, 0.1736], ["Hf", 0.6127, 0.6741, 0.5769], ["O", 0.3861, 0.0661, 0.498], ["O", 0.5066, 0.1059, 0.3098], ["Hf", 0.3692, 0.0929, 0.915], ["O", 0.5267, 0.632, 0.739]]}, "structure_after_r2scan": {"lattice_angstrom": [[10.956, -0.378, -0.027], [-0.378, 10.88, 0.041], [-0.027, 0.041, 10.745]], "sites_fractional": [["Dy", 0.8593, 0.7057, 0.2522], ["O", 0.3802, 0.4616, 0.7593], ["O", 0.5841, 0.1385, 0.6119], ["O", 0.076, 0.1321, 0.7665], ["Hf", 0.057, 0.9381, 0.3778], ["Hf", 0.6243, 0.6687, 0.976], ["Hf", 0.2722, 0.3762, 0.4264], ["Hf", 0.0638, 0.4878, 0.2461], ["O", 0.3887, 0.3266, 0.5654], ["O", 0.6481, 0.5153, 0.5073], ["O", 0.9239, 0.823, 0.4521], ["Hf", 0.5769, 0.1616, 0.1395], ["O", 0.9707, 0.3321, 0.1979], ["O", 0.6668, 0.6637, 0.1584], ["O", 0.1332, 0.3739, 0.8227], ["Hf", 0.5271, 0.4183, 0.8717], ["Hf", 0.3463, 0.0129, 0.3182], ["O", 0.6826, 0.7412, 0.4033], ["Dy", 0.5695, 0.548, 0.3151], ["O", 0.1513, 0.2456, 0.0335], ["O", 0.8957, 0.2706, 0.7331], ["O", 0.033, 0.8245, 0.2308], ["O", 0.4121, 0.6395, 0.2492], ["O", 0.2549, 0.8091, 0.1323], ["Hf", 0.8889, 0.8013, 0.8164], ["Dy", 0.792, 0.3818, 0.0953], ["O", 0.9317, 0.4037, 0.9393], ["O", 0.6942, 0.9912, 0.3712], ["Hf", 0.7949, 0.1497, 0.3766], ["Dy", 0.9924, 0.6624, 0.5833], ["Dy", 0.066, 0.5772, 0.9492], ["O", 0.0107, 0.7909, 0.9646], ["O", 0.2013, 0.5088, 0.1122], ["O", 0.6862, 0.2825, 0.4381], ["Dy", 0.327, 0.6587, 0.723], ["Dy", 0.3266, 0.3477, 0.0999], ["O", 0.9613, 0.5777, 0.1302], ["Hf", 0.1669, 0.9749, 0.7136], ["O", 0.9935, 0.0546, 0.0545], ["O", 0.1751, 0.0343, 0.2308], ["Hf", 0.8081, 0.9903, 0.0204], ["O", 0.9181, 0.2897, 0.4579], ["O", 0.7519, 0.7986, 0.9466], ["O", 0.0933, 0.0411, 0.5475], ["O", 0.3901, 0.1189, 0.0981], ["Hf", 0.8082, 0.4358, 0.4475], ["Hf", 0.8253, 0.4422, 0.7892], ["O", 0.7101, 0.5051, 0.9375], ["O", 0.5925, 0.8702, 0.6078], ["O", 0.8169, 0.1817, 0.9599], ["O", 0.1854, 0.6479, 0.5892], ["O", 0.3152, 0.1196, 0.729], ["Hf", 0.1162, 0.8988, 0.0731], ["O", 0.2013, 0.2881, 0.2793], ["Hf", 0.0671, 0.178, 0.1902], ["Hf", 0.758, 0.8895, 0.5106], ["O", 0.4928, 0.775, 0.0259], ["O", 0.2483, 0.6593, 0.9073], ["O", 0.9619, 0.0887, 0.3275], ["O", 0.1555, 0.3054, 0.5672], ["O", 0.5789, 0.3158, 0.044], ["O", 0.6603, 0.3389, 0.7723], ["O", 0.7884, 0.7526, 0.6525], ["O", 0.6296, 0.0075, 0.0722], ["O", 0.4437, 0.6591, 0.5407], ["Hf", 0.4646, 0.9913, 0.6471], ["O", 0.4351, 0.3775, 0.3299], ["Dy", 0.7271, 0.1392, 0.7601], ["Dy", 0.6075, 0.8492, 0.2188], ["O", 0.215, 0.9763, 0.9136], ["Hf", 0.3436, 0.6681, 0.0739], ["O", 0.8334, 0.0687, 0.5655], ["Hf", 0.0102, 0.2379, 0.9021], ["O", 0.9289, 0.6151, 0.8024], ["O", 0.4568, 0.5194, 0.0148], ["O", 0.4415, 0.8756, 0.3222], ["Hf", 0.0003, 0.1905, 0.5939], ["O", 0.7468, 0.2052, 0.2069], ["O", 0.3808, 0.2762, 0.9008], ["Hf", 0.5094, 0.2322, 0.4736], ["O", 0.9561, 0.5634, 0.3878], ["O", 0.8659, 0.4946, 0.6147], ["O", 0.8383, 0.9804, 0.828], ["O", 0.223, 0.8883, 0.4155], ["O", 0.3183, 0.8738, 0.69], ["O", 0.5197, 0.0338, 0.8277], ["Dy", 0.3085, 0.7137, 0.4066], ["O", 0.7505, 0.4763, 0.272], ["O", 0.205, 0.5287, 0.3718], ["Hf", 0.2724, 0.3095, 0.7297], ["O", 0.0372, 0.8388, 0.706], ["O", 0.807, 0.886, 0.1735], ["Hf", 0.6133, 0.6639, 0.6048], ["O", 0.3839, 0.0744, 0.4926], ["O", 0.5008, 0.142, 0.3068], ["Hf", 0.3715, 0.0849, 0.9128], ["O", 0.5685, 0.6184, 0.7833]]}, "run_times": ["r²SCAN and HSE06 on the channel's crystal in our DFT code (8 atoms): 8 s on 16 vCPUs (Intel Xeon).", "melt, quench and vibrations of the glass with PET-MAD, 6 runs (97 atoms): 1,526 to 1,654 s each on 4 vCPUs (AMD EPYC).", "r²SCAN relaxation of the glass in our DFT code, 6 runs (97 atoms): 229 to 455 s each on 16 vCPUs (Intel Xeon).", "levels of the glass in our DFT code, once with HSE06 and twice with dielectric-dependent PBE0, 6 runs (97 atoms): 571 to 974 s each on 16 vCPUs (Intel Xeon).", "melt and quench of the insulator on the channel with PET-MAD, 10 runs (274 atoms): 1,124 to 3,062 s each on 16 vCPUs (AMD EPYC).", "r²SCAN relaxation of the stack in our DFT code, 10 runs (370 atoms): 253 to 727 s each on 16 vCPUs (Intel Xeon)."]}